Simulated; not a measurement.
{"formula": "Y2SiO5", "space_group": "Pnma", "property": "lattice thermal conductivity", "of": {"temperature_K": 300}, "method": {"name": "the phonons' Boltzmann equation with three-phonon, four-phonon and isotope scattering, and wave-like tunnelling between branches, on forces from r²SCAN", "program": "The DFT code, phono3py 4.13 and FourPhonon 1.3, with our own scripts for the force constants", "known_error": "In our tests near 300 K, some in PBEsol, crystals that were too anharmonic for this method or had imaginary modes came out at 0.3 to 4 times the measured value."}, "notes": ["The crystal is taken as perfectly ordered, and any mixing of its elements on one kind of site, as in a solid solution, would usually lower the conductivity, and greatly if their masses differ widely.", "An element's sites are numbered in the order in which the structure lists them.", "Wavevectors q are in the reciprocal axes of the conventional cell.", "The remaining notes are on the crystal's structure and ground state.", "The gap in r²SCAN is typically 20 to 30% too narrow, by our tests."], "caution": "Some of these results are doubtful; see the notes after them.", "structure": {"cell": {"a": 10.12, "b": 3.651, "c": 10.704}, "sites": [["Y", "4c", 0.0999, 0.25, 0.214], ["Y", "4c", 0.1395, 0.25, 0.5527], ["Si", "4c", 0.1827, 0.25, 0.8719], ["O", "4c", 0.0249, 0.25, 0.8436], ["O", "4c", 0.2228, 0.25, 0.0247], ["O", "4c", 0.2662, 0.25, 0.7342], ["O", "4c", 0.2772, 0.25, 0.3744], ["O", "4c", 0.4902, 0.25, 0.1055]], "relaxed_in": "r²SCAN", "starting_structure": "a calculated one from the Alexandria database"}, "values": {"conductivity_W_per_m_K": null}, "ground_state": {"method": "r²SCAN", "program": "dft", "energy_above_hull_meV_per_atom": 80, "magnetic_order": "none"}, "notes_on_the_results": {"notes": ["The conductivity isn't settled, since at 300 K the calculated widths of its phonons are on average 15.6% of their frequencies, counting none as over 100%, and we trust this perturbation theory only up to 8%. The fitted force constants give no imaginary phonon.", "The solution itself came to 1.65 W/(m K), as a mean over directions. That and the figures below may be far off, and count as no values. In our tests, crystals that were too anharmonic mostly came out at 0.4 to 0.9 times their measured conductivities, but CuI at 4 times. The force constants were fitted to the forces in 46 randomly displaced supercells, with Born charges found by perturbation theory with r²SCAN.", "By direction, the solution came to 1.63 W/(m K) along a, 2.08 along b and 1.22 along c. These values by direction aren't settled, since the mesh of phonons is too coarse for them.", "The heat capacity is 2.44 MJ/(m³ K). In displacements as large as classical thermal motion's, the cubic forces are 13% of the harmonic ones. The strongest bonds set that figure, which says little of a loosely held atom. Over all the modes, most of which carry little heat, the phonons' widths are on average 15.6% of their frequencies. Four-phonon collisions make 20% of the scattering of those that carry the heat.", "Half of the heat is carried by phonons below 78 cm⁻¹, and nine tenths below 450, in a spectrum that reaches 1012. Half is carried by free paths of over 9.4 nm, in modes that hold 0.29% of the heat capacity. Half is carried by phonons that are faster than 3.6 km/s, and half by those that live longer than 2.6 ps. These medians follow whichever modes still carry the heat, so more scattering can raise them.", "By frequency, in steps of 100 cm⁻¹ from zero, the shares of the heat are 56, 22, 6, 3, 4, 3 and 1%, with 4% above 700. By branch, counted from the lowest at each wavevector, the first 6 carry 35, 12, 8, 1, 1 and 2%, and the other 90 together 41%.", "These are the 8 modes with the largest shares of the heat on this mesh of 165 wavevectors, each with its number of equivalent wavevectors, its frequency, speed and lifetime, and their joint share: branch 1 at q = (1/5, 0, 0), ×2, 26 cm⁻¹, 3.9 km/s, 44 ps, 11.9%; branch 1 at q = (0, 0, 1/3), ×2, 43 cm⁻¹, 4.0 km/s, 21 ps, 11.4%; branch 3 at q = (1/5, 0, 0), ×2, 47 cm⁻¹, 6.9 km/s, 7.4 ps, 6.2%; branch 11 at q = (2/5, 0, 1/3), ×4, 115 cm⁻¹, 5.3 km/s, 4.6 ps, 4.5%; branch 1 at q = (2/5, 0, 0), ×2, 51 cm⁻¹, 3.6 km/s, 14 ps, 3.2%; branch 2 at q = (0, 1/11, 0), ×2, 39 cm⁻¹, 4.9 km/s, 3.8 ps, 2.5%; branch 2 at q = (1/5, 1/11, 0), ×4, 46 cm⁻¹, 4.2 km/s, 3.1 ps, 2.3%; branch 1 at q = (0, 1/11, 0), ×2, 39 cm⁻¹, 4.6 km/s, 4.7 ps, 2.3%. The modes nearest Γ also stand for the longer waves that the mesh misses, so their shares, and those of the lowest frequencies, depend on the mesh. The four-phonon rates are sampled at random, so the lifetime and share of a mode that is scattered mostly that way can be far off.", "It would be 56% higher without four-phonon scattering, the same with one isotope of each element, and 3% lower by relaxation times, which treat every collision as resisting the flow. The rise without four-phonon scattering is more than those collisions' share suggests, partly since it rests on modes with little other scattering, which are sampled coarsely. Tunnelling between modes gives 45% of it, or 0.74 W/(m K), which is left out of the shares of the heat above. Our own correction for the longest sound waves, which phono3py's mesh samples poorly, gives 8% of the conductivity. In grains of 100 nm, whose walls scatter every phonon, it is 1.45 W/(m K), or 88% as much. Of the heat in those grains, tunnelling aside, half is carried below 110 cm⁻¹ and nine tenths below 508, and the lowest three branches carry 44%. Tunnelling isn't calculated again for the mean values without four-phonon scattering, with one isotope of each element and in grains, but is held at 0.74 W/(m K).", "By the fitted force constants, the lowest optical mode at Γ is 71 cm⁻¹, moving the atoms mostly along b, with 78% of its kinetic energy on Si, 11% on Y (10% on Y1) and 11% on O; and the lowest mode of the waves that double the cell, at q = (1/2, 0, 1/2), is 57 cm⁻¹, moving the atoms mostly along b, with 83% of its kinetic energy on Si.", "At 300 K its phonons are strongly damped. Heat then also shifts their frequencies, which is left out, and can change the value by a third or more.", "A separate calculation of its harmonic spectrum, by frozen waves, found no imaginary mode at its own wavevectors.", "The remaining notes are on the crystal's structure and ground state.", "The crystal lies 80 meV per atom above another structure of this formula, a measured one (COD 1542007) in space group C2/c."]}, "run_times": {"this_property": ["Drawing of randomly displaced supercells: 3 s on 4 vCPUs (AMD EPYC).", "r²SCAN single point, 50 runs: from 11 s (160 atoms, 1 k-point) to 50 s (160 atoms, 2×2×2 k-mesh) on 16 vCPUs, summing to 18 min.", "r²SCAN DFPT permittivity and Born charges with their ground state (32 atoms, 32 k-points, further k-points of its own for the field's response): 28 s on 16 vCPUs (AMD EPYC).", "phono3py and FourPhonon, phonon Boltzmann transport with three-phonon scattering and randomly sampled four-phonon processes, after a fit of force constants to given forces (32 atoms, 165 three-phonon q-points): 9.5 min on 16 vCPUs (AMD EPYC).", "Together these used 7.5 vCPU-hours."]}}